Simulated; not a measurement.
{"formula": "Mn5In3O12", "space_group": "P1", "property": "orbital make-up of the electronic states", "method": {"name": "r²SCAN+U (U = 1.7 eV on Mn), with Löwdin's projections of the states", "program": "our DFT code", "known_error": "In our tests on eleven compounds of Cr to Ni, VASP's U, which acts on other orbitals than our DFT code's, gave the d states 1 to 9 points more of the valence edge, in one made the lowest empty state another band's, and moved the d states' centre up by up to 0.4 eV and the anion's p down by up to 0.6 in the five where those were compared, while another choice of orbitals often changes a share by 10 to 60% of itself."}, "notes": ["Our DFT code projects the states on free atoms' orbitals, made orthogonal by Löwdin's method, and our own script averages over energy, so counts and shares are approximate.", "A shell's centre is the mean energy of the middle 80% of its filled states, over all its element's atoms, and its marks are the means around their 10% and 90% points. Its count includes its share of the bonds, so a formally empty shell has one too.", "What a shell has below the lowest energy that is counted, as in the 2s bands of N, O and F, is left out, so its count can be short.", "Energies are from the Fermi level, and states are counted down to −12 eV, or −17 for In 5s. A shell may have gaps between its marks, so its centre is a mean and needn't be a level. Weight in a distant band can pull a mark far out, and the centre too.", "The U lowers the filled states of the shell that it acts on and raises the empty ones, so these figures depend on its size.", "Densities of states are of both spins, and are converged to about 5%, except beside narrow peaks and in dips. Those at the Fermi level are averaged over about 0.1 eV, so beside a steep edge they take in its tail.", "The rest of the states lies in shells that aren't named, such as most elements' outer s, or in no orbital, as between the atoms. Most metals' empty p shells aren't projected on, so their neighbours' counts and shares take in part of that weight.", "These states are calculated without spin–orbit coupling, which would split In 5p.", "The remaining notes are on the crystal's structure and ground state.", "r²SCAN+U can choose the wrong magnetic order, or give one to a crystal that really has none."], "caution": "The crystal's structure or ground state is in some doubt; see the notes after the results.", "structure": {"cell": {"a": 5.119, "b": 5.329, "c": 7.789, "alpha": 89.85, "beta": 88.8, "gamma": 89.76}, "sites": [["Mn", "1a", 0, 0, 0], ["Mn", "1a", 0.0034, 0.9987, 0.5072], ["Mn", "1a", 0.0181, 0.4478, 0.7612], ["Mn", "1a", 0.4959, 0.4978, 0.002], ["Mn", "1a", 0.5006, 0.4983, 0.5096], ["In", "1a", 0.4789, 0.9399, 0.7485], ["In", "1a", 0.523, 0.0593, 0.2624], ["In", "1a", 0.9745, 0.5587, 0.2453], ["O", "1a", 0.1279, 0.9374, 0.2719], ["O", "1a", 0.191, 0.6937, 0.9457], ["O", "1a", 0.1979, 0.7024, 0.5841], ["O", "1a", 0.3075, 0.1931, 0.9316], ["O", "1a", 0.3135, 0.1906, 0.559], ["O", "1a", 0.37, 0.4393, 0.2381], ["O", "1a", 0.6246, 0.56, 0.7727], ["O", "1a", 0.6972, 0.7973, 0.0813], ["O", "1a", 0.7002, 0.7963, 0.443], ["O", "1a", 0.7984, 0.2962, 0.0689], ["O", "1a", 0.8032, 0.2951, 0.4262], ["O", "1a", 0.8746, 0.0626, 0.7372]], "relaxed_in": "r²SCAN+U (U = 1.7 eV on Mn)", "starting_structure": "a calculated one from the Alexandria database"}, "values": {"filled_shells": {"Mn 3d": {"electrons_per_atom": 4.9, "centre_eV": -4.36, "lower_mark_eV": -6.8, "upper_mark_eV": -1.6}, "In 5s": {"electrons_per_atom": 0.6, "centre_eV": -6.61, "lower_mark_eV": -8.0, "upper_mark_eV": -3.8}, "In 5p": {"electrons_per_atom": 0.7, "centre_eV": -5.14, "lower_mark_eV": -7.0, "upper_mark_eV": -2.9}, "O 2p": {"electrons_per_atom": 5.0, "centre_eV": -4.28, "lower_mark_eV": -6.8, "upper_mark_eV": -2.2}}, "states_at_the_fermi_level_per_eV_per_atom": 0.13, "mean_states_per_eV_per_atom_in_ranges_from_the_fermi_level": {"−1.5 to 0 eV": 0.16, "−0.3 to 0 eV": 0.1, "0 to 0.3 eV": 0.14, "0 to 1.5 eV": 0.13}, "shares_at_the_fermi_level_percent": {"Mn 3d": 50, "O 2p": 41, "In 5p": 1, "In 5s": 1, "the rest": 7}, "states_at_the_fermi_level_per_eV_per_atom_of_its_element": {"Mn 3d": 0.27, "In 5s": 0.005, "In 5p": 0.006, "O 2p": 0.093}}, "ground_state": {"method": "r²SCAN+U", "program": "our DFT code", "energy_above_hull_meV_per_atom": 58, "magnetic_order": "ferromagnetic", "kind_of_order_is_decided_in_this_method": false}, "notes_on_the_results": {"notes": ["Within 1.5 eV of the Fermi level the density of states, per eV and atom and averaged over about 0.1 eV, is highest (0.26) at −1.30 eV. It stays above half of that from −1.48 to −0.63 eV. Within 1.5 eV of the Fermi level it is lowest (0.057) at −0.50 eV.", "The remaining notes are on the crystal's structure and ground state.", "The magnetic order is undecided, since the lowest states are too close to rank with confidence.", "The electrons with a U may settle in several states, and this is the lowest that a search found in this cell.", "The crystal comes out as a metal with its U, which suits insulators: a U favours moments, and an order of charges or orbitals that would open a gap can be missed."]}, "run_times": {"this_property": ["Our DFT code, r²SCAN+U single point with density of states (20 atoms, 245 k-points, 1,521-point k-mesh for the density of states, spin-polarised): 10 min on 16 vCPUs (AMD EPYC)."]}}